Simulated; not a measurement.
{"formula": "Ca5FeSi6O18", "space_group": "P-1", "property": "orbital make-up of the electronic states", "method": {"name": "r²SCAN+U (U = 2.5 eV on Fe), with Löwdin's projections of the states", "program": "our DFT code", "known_error": "In our tests on eleven compounds of Cr to Ni, VASP's U, which acts on other orbitals than our DFT code's, gave the d states 1 to 9 points more of the valence edge, in one made the lowest empty state another band's, and moved the d states' centre up by up to 0.4 eV and the anion's p down by up to 0.6 in the five where those were compared, while another choice of orbitals often changes a share by 10 to 60% of itself."}, "notes": ["Our DFT code projects the states on free atoms' orbitals, made orthogonal by Löwdin's method, and our own script averages over energy, so counts and shares are approximate.", "A shell's centre is the mean energy of the middle 80% of its filled states, over all its element's atoms, and its marks are the means around their 10% and 90% points. Its count includes its share of the bonds, so a formally empty shell has one too.", "What a shell has below the lowest energy that is counted, as in the 2s bands of N, O and F, is left out, so its count can be short.", "Energies are from the valence-band top, and states are counted down to −12 eV. A shell may have gaps between its marks, so its centre is a mean and needn't be a level. Weight in a distant band can pull a mark far out, and the centre too.", "The U lowers the filled states of the shell that it acts on and raises the empty ones, so these figures depend on its size.", "The shares of the highest filled and the lowest empty state are means over any states that are degenerate with them. Those within 0.3 eV can differ, since a flatter band nearby can outweigh that state.", "The rest of the states lies in shells that aren't named, such as most elements' outer s, or in no orbital, as between the atoms. At the lowest empty state it is so large that the named shells are a poor description. Most metals' empty p shells aren't projected on, so their neighbours' counts and shares take in part of that weight.", "The empty d shell of Ca is projected on for the shares, and not for the counts.", "The d shell of Ca is wide enough to take in part of the neighbours' states, so its weight in the filled states can be too high.", "The remaining notes are on the crystal's structure and ground state.", "In our tests on oxides, the gap in r²SCAN with a U missed measured ones by 0.5 eV on average, and was about as often too wide as too narrow.", "r²SCAN+U can choose the wrong magnetic order, or give one to a crystal that really has none."], "caution": "The crystal's structure or ground state is in some doubt; see the notes after the results.", "structure": {"cell": {"a": 7.253, "b": 7.854, "c": 7.865, "alpha": 88.86, "beta": 62.75, "gamma": 76.49}, "sites": [["Ca", "1a", 0, 0, 0], ["Ca", "2i", 0.2051, 0.7012, 0.2544], ["Ca", "2i", 0.3087, 0.3003, 0.7491], ["Fe", "1d", 0.5, 0, 0], ["Si", "2i", 0.0335, 0.3104, 0.2268], ["Si", "2i", 0.2494, 0.1026, 0.4546], ["Si", "2i", 0.4109, 0.6936, 0.7633], ["O", "2i", 0.0221, 0.5146, 0.2114], ["O", "2i", 0.0619, 0.2365, 0.4134], ["O", "2i", 0.1319, 0.0997, 0.6846], ["O", "2i", 0.1934, 0.7268, 0.7391], ["O", "2i", 0.2143, 0.1808, 0.0368], ["O", "2i", 0.3423, 0.8112, 0.9589], ["O", "2i", 0.3622, 0.9275, 0.307], ["O", "2i", 0.4245, 0.2207, 0.4201], ["O", "2i", 0.4938, 0.5126, 0.2473]], "relaxed_in": "r²SCAN+U (U = 2.5 eV on Fe)", "starting_structure": "a calculated one from the Open Quantum Materials Database"}, "values": {"filled_shells": {"Fe 3d": {"electrons_per_atom": 6.2, "centre_eV": -3.17, "lower_mark_eV": -5.8, "upper_mark_eV": -0.2}, "Si 3p": {"electrons_per_atom": 0.9, "centre_eV": -5.89, "lower_mark_eV": -8.7, "upper_mark_eV": -3.4}, "O 2p": {"electrons_per_atom": 5.2, "centre_eV": -4.13, "lower_mark_eV": -7.3, "upper_mark_eV": -2.3}}, "shares_within_0.3_eV_of_the_valence_band_top_percent": {"Fe 3d": 93, "O 2p": 5, "the rest": 1}, "shares_within_0.3_eV_of_the_conduction_band_bottom_percent": {"Fe 3d": 89, "O 2p": 3, "Ca 3d": 1, "Si 3p": 1, "the rest": 6}, "shares_of_the_highest_filled_state_percent": {"Fe 3d": 93, "O 2p": 6, "the rest": 1}, "shares_of_the_lowest_empty_state_percent": {"Fe 3d": 17, "Ca 3d": 4, "O 2p": 2, "Si 3p": 1, "the rest": 76}, "other_spins_edge_below_the_valence_band_top_eV": 1.24, "other_spins_edge_above_the_conduction_band_bottom_eV": 0.01, "top_and_bottom_have_opposite_spins": false}, "ground_state": {"method": "r²SCAN+U", "program": "our DFT code", "energy_above_hull_meV_per_atom": 1, "magnetic_order": "ferromagnetic", "kind_of_order_is_decided_in_this_method": false}, "notes_on_the_results": {"notes": ["The remaining notes are on the crystal's structure and ground state.", "The magnetic order is undecided, since the lowest states are too close to rank with confidence. The spins lie 7.3 Å or more apart and hardly couple, so they would be paramagnetic at all but the lowest temperatures.", "The electrons with a U may settle in several states, and this is the lowest that a search found in this cell."]}, "run_times": {"this_property": ["Our DFT code, r²SCAN+U single point with density of states, 2 runs (30 atoms, 4×4×4 k-mesh, 576-point k-mesh for the density of states, spin-polarised): 3.5 to 3.9 min each on 16 vCPUs (AMD EPYC).", "Of these, the runs added for the analysis of the shells (methods run: r²SCAN+U) used 63 vCPU-minutes.", "Of these, the runs added for the analysis of the band edges (methods run: r²SCAN+U) used 57 vCPU-minutes.", "A calculation may also rest on runs that weren't added for it."]}}